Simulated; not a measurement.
{"formula": "LiYF4", "space_group": "I4_1/a", "property": "the phonon spectrum, its stability, and the vibrational entropy and zero-point energy", "method": {"name": "harmonic phonons, starting from the crystal as relaxed in r²SCAN", "program": "dft", "settings": {"functional": "r2SCAN"}, "run_in": "r²SCAN", "as_run": ["Harmonic phonons with r²SCAN, by frozen waves at 4 distinct wavevectors, interpolated by phonopy from a superlattice that is at least 10 Å across. The LO–TO splitting is from Born charges and ε∞ found by perturbation theory with r²SCAN."], "by_quantity": ["standard entropy: r²SCAN, harmonic, at 298 K", "heat capacity: r²SCAN, harmonic, at constant volume, at 298 K", "highest phonon at Γ without LO–TO splitting: r²SCAN, harmonic"], "in_general": "Force constants come from frozen waves, after relaxing the crystal again if the functional is another, and the LO–TO splitting from Born charges. Anharmonicity is left out, so a structure that heat keeps stable can have imaginary modes. Soft modes depend strongly on the cell, and therefore on the functional. Nine in ten simple crystals' entropies lie within 6% of measured ones (76 tests; CRC Handbook; Robie and Hemingway, 1995). The DFT code gives the forces and Born charges. Our own scripts find the force constants and frequencies at the calculated wavevectors. phonopy interpolates between them, and the scripts sum over its modes."}, "notes": ["Harmonic phonons with r²SCAN, by frozen waves at 4 distinct wavevectors, interpolated by phonopy from a superlattice that is at least 10 Å across. The LO–TO splitting is from Born charges and ε∞ found by perturbation theory with r²SCAN.", "Dispersion: every mode's frequency in cm⁻¹ along three lines from Γ, in the reciprocal axes of the conventional cell, up to the wave that doubles the primitive cell. A point with * is interpolated. At ζ = 0 the modes have the field of a long wave along that line."], "structure": {"origin_choice": 2, "cell": {"a": 5.158, "c": 10.728}, "sites": [["Li", "4a", 0, 0.25, 0.125], ["Y", "4b", 0, 0.25, 0.625], ["F", "16f", 0.1636, 0.0306, 0.7941]], "relaxed_in": "r²SCAN", "starting_structure": "a measured one from the Crystallography Open Database"}, "values": {"has_no_imaginary_phonon_by_r²SCAN": true, "lowest_optical_phonon_at_Γ_(negative_if_imaginary)_by_r²SCAN_in_cm⁻¹": 142, "highest_phonon_at_Γ_without_the_LO_shift_by_r²SCAN_in_cm⁻¹": 473, "lowest_phonon_among_the_waves_that_double_the_cell_(negative_if_imaginary)_by_r²SCAN_in_cm⁻¹": 65, "most_imaginary_phonon_(negative_or_0_if_there_is_none)_by_r²SCAN_in_cm⁻¹": 0, "top_of_the_phonon_spectrum_by_r²SCAN_in_cm⁻¹": 587, "mean_phonon_frequency_by_r²SCAN_in_cm⁻¹": 292, "ratio_of_the_lowest_phonon_gap's_upper_edge_to_its_lower_(1_if_there_is_no_gap)_by_r²SCAN": 1.04, "zero-point_energy_by_r²SCAN_in_meV_per_atom": 54.3, "vibrational_entropy_at_298_K_by_r²SCAN_in_J/(K·mol_of_atoms)": 21.6, "harmonic_heat_capacity_at_298_K_by_r²SCAN_in_J/(K·mol_of_atoms)": 20.8}, "notes_on_the_results": {"notes": ["Stability: no mode is imaginary at the wavevectors that were calculated, and the interpolation finds none between them, though it can miss a weak instability to a uniform strain.", "At Γ the optical modes are at 142 (×2), 150 (×2), 151, 176, 198 (×2), 201, 237, 243, 253, 262, 293 (×2), 323 (×2), 327 (×2), 329, 359, 364, 370, 371 (×2), 377, 429, 436, 448, 450 (×2) and 473 (×2) cm⁻¹. That is without the field of a longitudinal wave, with which the highest is 587 cm⁻¹. No mode elsewhere is higher.", "On the zone's boundary, where a wave doubles the cell, the lowest mode at each point is 65 cm⁻¹ at q = (1/2, 0, 1/2), 75 cm⁻¹ at q = (0, 0, 1) and 86 cm⁻¹ at q = (1/2, 1/2, 0). The softest has 49% of its kinetic energy on Y and 48% on F, and moves the atoms mostly perpendicular to c. F moves furthest. Here q is in the reciprocal axes of the conventional cell.", "Branches, with each element's share of their kinetic energy: 14 from 0 to 243 cm⁻¹ (65% F, 31% Y); 22 from 253 to 587 cm⁻¹ (67% F, 25% Li). The gap between them is 10 cm⁻¹ wide, and the frequency of its upper edge is 1.04 times that of its lower edge.", "The mean frequency is 292 cm⁻¹. By element it is 403 for Li, 201 for Y and 287 for F. At 298 K the root-mean-square displacement along one axis, averaged over all directions, is 0.113 Å for Li, 0.077 Å for Y and 0.105 Å for F.", "The zero-point energy is 54.3 meV per atom, and the vibrational free energy, with it, is 25 meV per atom at 298 K, −70 at 600 K and −252 at 1000 K. At 298 K the entropy is 21.6 and the heat capacity at constant volume 20.8 J/(K·mol of atoms), which is 83% of 3R. These leave out anharmonicity and thermal expansion.", "Along (ζ, 0, 0), ζ = 0: 0 (×3), 142, 150 (×2), 151, 169, 176, 198 (×2), 201, 237, 243, 253, 262, 293, 305, 323 (×2), 327, 329, 359, 364, 370, 371 (×2), 377, 377, 429, 436, 448, 450, 473 (×2), 587; ζ = 1/2*: 66, 80, 114, 123, 130, 146, 172, 179, 188, 191, 203, 220, 230, 231, 264, 268, 292, 294, 303, 316, 331, 337, 345, 353, 354, 363 (×2), 392, 396, 422, 429, 450, 458, 463, 498, 566; ζ = 1: 75 (×2), 102 (×2), 142 (×2), 171 (×2), 182 (×2), 189 (×2), 241 (×2), 260 (×2), 281 (×2), 317 (×2), 320 (×2), 349 (×2), 372 (×2), 381 (×2), 422 (×2), 454 (×2), 478 (×2), 515 (×2).", "Along (ζ, ζ, 0), ζ = 0: as above; ζ = 1/4*: 62, 63, 93, 139, 144, 146, 157, 165, 189, 196, 198, 214, 223, 225, 271, 274, 295, 297, 313, 316, 326, 336, 341, 353, 353, 362, 375, 391, 410, 416, 431, 440, 466, 467, 479, 568; ζ = 1/2: 86 (×2), 116 (×2), 140 (×2), 163 (×2), 183 (×2), 211 (×2), 221 (×2), 270 (×2), 303 (×2), 313 (×2), 324 (×2), 360 (×2), 371 (×2), 385 (×2), 401 (×2), 425 (×2), 480 (×2), 507 (×2).", "Along (0, 0, ζ), ζ = 0: 0 (×3), 142 (×2), 150 (×2), 151, 176, 198 (×2), 220, 237, 243, 262, 284, 293 (×2), 323 (×2), 327 (×2), 329, 359, 370, 371 (×2), 377, 429, 436, 448, 450 (×2), 473 (×2), 548; ζ = 1/2*: 51 (×2), 102, 114 (×2), 164, 167 (×2), 177 (×2), 178, 228, 228, 238, 267, 283, 289 (×2), 297, 317 (×2), 343 (×2), 348, 371 (×2), 372, 401, 405, 429, 453 (×2), 475 (×2), 481, 539; ζ = 1: 75 (×2), 102 (×2), 142 (×2), 171 (×2), 182 (×2), 189 (×2), 241 (×2), 260 (×2), 281 (×2), 317 (×2), 320 (×2), 349 (×2), 372 (×2), 381 (×2), 422 (×2), 454 (×2), 478 (×2), 515 (×2)."]}, "run_times": {"this_calculation": ["r²SCAN single point, 11 runs (12 atoms, 128 k-points): 9 to 31 s each on 4 vCPUs (AMD EPYC), summing to 3.9 min.", "r²SCAN single point, 32 runs (24 atoms, 64 k-points): 7 to 25 s each on 16 vCPUs, summing to 7.7 min.", "r²SCAN DFPT permittivity and Born charges with their ground state (12 atoms, 75 k-points): 15 s on 16 vCPUs (AMD EPYC).", "phonopy, phonon spectrum and thermal properties from given force constants (12 atoms): 19 s on 4 vCPUs (Intel Xeon).", "phonopy, phonon dispersion from given force constants (12 atoms): 2 s on 4 vCPUs (Intel Xeon).", "Together these used 2.4 vCPU-hours."]}}